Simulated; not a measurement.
{"formula": "Li2TlInCl6", "space_group": "R-3", "property": "band gap", "method": {"name": "HSE06, without phonons or spin–orbit coupling, but for the values that name the coupling", "program": "dft"}, "notes": ["The change that spin–orbit coupling makes to the gap is from HSE06 made self-consistent with it.", "In our tests on five halides of Tl or Pb, HSE06's gap with the coupling was 0.4 to 1.0 eV narrower than the measured one.", "Coordinates of k are in the reciprocal axes of the conventional cell."], "values": {"band_gap_eV": 4.52, "gap_type": "indirect", "valence_top_at": "zone-boundary point k = (0, 0.5, 1)", "conduction_bottom_at": "zone-boundary point k = (0, 0, 1.5)", "least_direct_gap_eV": 4.59, "least_direct_gap_at": "zone-boundary point k = (0, 0, 1.5)", "band_gap_with_spin_orbit_eV": 4.44, "least_direct_gap_with_spin_orbit_eV": 4.51}, "structure": {"cell": {"a": 6.372, "c": 22.523}, "sites": [["Li", "6c", 0, 0, 0.1702], ["Tl", "3a", 0, 0, 0], ["In", "3b", 0, 0, 0.5], ["Cl", "18f", -0.0029, 0.327, 0.5626]], "relaxed_in": "r²SCAN+rVV10", "starting_structure": "a calculated one from the Alexandria database"}, "ground_state": {"method": "r²SCAN+rVV10", "program": "dft", "energy_above_hull_meV_per_atom": 20, "band_gap_eV": 3.92, "band_gap_with_spin_orbit_eV": 3.84, "magnetic_order": "none"}, "notes_on_the_results": {"on_the_method": {"known_error": "In our tests on ten ionic halides to which it gave 4 to 6 eV, HSE06 was 1.1 to 2.6 eV narrower than the measured band gap."}}, "run_times": {"this_property": ["HSE06 single point with band energies, 2 runs (10 atoms): 9 s (16 k-points, bands at 1 k-point) and 12 s (25 k-points, bands at 4 k-points) on 16 vCPUs (AMD EPYC).", "HSE06+SOC single point with band energies (10 atoms, 16 k-points, bands at 1 k-point): 25 s on 16 vCPUs (AMD EPYC).", "Together these used 12 vCPU-minutes."]}}